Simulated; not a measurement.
{"formula": "Y2Sc3Pd4Si6", "space_group": "Immm", "property": "optical response and colour of a metal", "method": {"name": "r²SCAN", "program": "dft", "known_error": "In our tests on 21 metals, its reflectance near 633 nm missed the measured one by 4 percentage points in the median, but by 19 to 28 in copper, TiN and AuAl₂, and in an earlier test by 38 in VN."}, "notes": ["The spectrum is that of independent particles, without local fields or spin–orbit coupling. The free electrons' damping isn't calculated, but taken as 0.1 eV. The transitions between bands are smeared by 0.1 eV, and their lifetimes, which would smooth peaks and dips, are left out.", "A reflectance is a flat surface's at normal incidence, and the colour is that of its mirror reflection in daylight. They and ε are means over polarisations. The film is free-standing and has that mean ε, and the sunlight is AM1.5G. The sphere is far smaller than the wavelength, and a value for a range is a mean over photon energy.", "The lowest plasmon is taken as the first energy at which ε₁ rises through zero with an ε₂ under 2, or under 5 if that zero is sharp. The strongest peak of energy loss can lie far higher. Over 8 eV ε₁ often grazes zero, so the plasmon can be many eV wide, and another zero could have counted. Its energy hasn't been tested against measurement."], "values": {"unscreened_plasma_energy_of_free_electrons_eV": 2.22, "least_unscreened_plasma_energy_over_polarisations_eV": 1.55, "polarisation_of_plasmon_and_onset": "along a", "lowest_plasmon_eV": 16.23, "interband_onset_eV": null, "reflectance_percent": {"450 nm": 47, "550 nm": 48, "633 nm": 48, "650 nm": 48}, "permittivity_at_633_nm": {"ε1": 7.8, "ε2": 18}, "interband_ε2": {"0.5 eV": 39, "0.75 eV": 27, "1 eV": 24, "1.25 eV": 19, "1.5 eV": 19, "2 eV": 18, "3 eV": 14, "5 eV": 7.8}, "colour_CIELAB": {"L*": 75, "a*": -1, "b*": 1, "C*": 1}, "sunlight_absorbed_by_an_opaque_piece_percent": 51, "daylight_through_a_10_nm_film_percent": 25, "width_of_hyperbolic_range_eV": 0.0, "absorption_of_a_small_sphere_in_water_um2_per_um3": {"400 to 700 nm": 13, "700 to 1350 nm": 5.2}, "mean_interband_ε2_from_800_to_2500_nm": 24}, "structure": {"cell": {"a": 4.073, "b": 9.491, "c": 13.659}, "sites": [["Y", "4i", 0, 0, 0.2729], ["Sc", "2a", 0, 0, 0], ["Sc", "4h", 0, 0.1708, 0.5], ["Pd", "8l", 0, 0.2659, 0.1635], ["Si", "4j", 0.5, 0, 0.4153], ["Si", "8l", 0, 0.3743, 0.3576]], "relaxed_in": "r²SCAN", "starting_structure": "a calculated one, made by putting other elements into a structure from the Materials Project or the Crystallography Open Database and relaxing it with the learned potential PET-OMat"}, "ground_state": {"method": "r²SCAN", "program": "dft", "energy_above_hull_meV_per_atom": 40, "magnetic_order": "none"}, "notes_on_the_results": {"notes": ["The free electrons' plasma energy is 2.22 eV (2.9 along a, 1.9 along b and 1.6 along c). The plasmon is given for light polarised along a, where the crystal conducts best. That polarisation's ε₁ first rises through zero at 0.93 eV, but with an ε₂ of 21 that is too damped to count as a plasmon. The lowest zero that is sharp, or has little loss, is the plasmon at 16.23 eV.", "For light polarised along a, the ε₂ of the transitions between bands is already over 1 at 0.3 eV, the lowest energy that is looked at, so no onset is given. A clear window, in which it stays under 1 just above the plasmon, is looked for only where the plasmon lies under 5 eV.", "At 633 nm, depending on the polarisation, it reflects 48% along a, 51% along b and 44% along c, a contrast of 6 points by the unrounded values.", "The absorption of a small sphere of it in water has no strong, clear peak between 0.5 and 5 eV, but rises to 56 μm² per μm³ by 5 eV. The sphere's plasmon needs ε₁ near −3.5 and a small ε₂.", "From 3.45 eV to 4.42 eV, ε₁ is negative for one polarisation and positive for another, and that is the widest of several such stretches. But to count as hyperbolic it has to be larger in size than ε₂ in both, and no such range is 0.05 eV wide. Within that stretch it comes nearest at 3.92 eV, where ε is 0.92 + 12i along a, 1.9 + 11i along b and −2.4 + 11i along c."]}, "run_times": {"this_property": ["r²SCAN single point with independent-particle optics (15 atoms, 288 k-points, 144-point k-mesh for the optics, 199 bands, k·p interpolation between the k-points): 58 s on 16 vCPUs (AMD EPYC)."]}}